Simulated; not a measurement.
{"formula": "MnSb", "space_group": "Pmma", "property": "relaxed structure and formation energy", "method": {"name": "r²SCAN", "program": "dft", "known_error": "On magnetic metals in our tests, it missed measured formation enthalpies by 0.08 eV per atom and volumes by 2% on average. Its competing phases and elements may have used any of our builds. Put on one zero, their energies agreed within 0.13 meV per atom in nine of ten, but about one magnetic run in fifty ended in another state."}, "notes": ["A learned potential took the relaxation's first steps, and DFT finished it. No distortion of lower symmetry was looked for, except any that an order of spins or orbitals brings, so the crystal may be unstable against one.", "The values with spin–orbit coupling rest on a further run, with no atom moved and the spins started along c. All the others leave it out.", "The hull is built from a list of measured and predicted phases of these elements, in the same method. Most of those were relaxed by a learned potential and then loosely by DFT, which in a few left the potential's cell as it was.", "In our tests the cohesive energies of 22 transition metals missed by 0.4 eV per atom on average, and a compound carries its elements' errors in proportion.", "The states at the Fermi level are averaged over about 0.1 eV.", "A label such as Mn1 counts that element's sites, in the structure's order.", "r²SCAN can give a metal moments that are too large, or that the real one lacks, and can choose the wrong order.", "r²SCAN's large moments on Mn made several metals' volumes over 5% too large in our tests."], "structure": {"cell": {"a": 5.456, "b": 4.284, "c": 7.549}, "sites": [["Mn", "2a", 0, 0, 0], ["Mn", "2f", 0.25, 0.5, 0.1919], ["Sb", "2e", 0.25, 0, 0.4037], ["Sb", "2f", 0.25, 0.5, 0.8219]], "relaxed_in": "r²SCAN", "before_relaxation": {"source": "a calculated one from the Open Quantum Materials Database", "space_group": "Pmma", "cell": {"a": 5.19, "b": 4.062, "c": 7.238}, "sites": [["Mn", "2a", 0, 0, 0], ["Mn", "2f", 0.25, 0.5, 0.1563], ["Sb", "2e", 0.25, 0, 0.3769], ["Sb", "2f", 0.25, 0.5, 0.7948]]}}, "values": {"formation_energy_eV_per_atom": -0.098, "energy_above_hull_meV_per_atom": 137, "cohesive_energy_eV_per_atom": 2.99, "band_gap_eV": 0.0, "states_at_fermi_level_per_eV_per_atom": 0.47, "unenhanced_sommerfeld_coefficient_mJ_per_K2_per_mol_of_atoms": 1.1, "density_g_per_cm3": 6.65, "volume_Å3_per_atom": 22.05, "magnetic_order": "antiferromagnetic", "kind_of_order_is_decided_in_this_method": true, "net_moment_μB_per_formula_unit": 0.0, "formation_energy_with_spin_orbit_eV_per_atom": -0.097, "band_gap_with_spin_orbit_eV": 0.0, "states_at_fermi_level_with_spin_orbit_per_eV_per_atom": 0.47, "dimensions_of_bonding": 3, "is_polar": false, "nearest_neighbours_Å": {"Mn–Sb": 2.67, "Mn–Mn": 2.73}, "neighbours": {"Mn1": "6 Mn (2 at 2.73 and 4 at 2.92 Å) and 6 Sb (4 at 2.87 and 2 at 3.34 Å)", "Mn2": "5 Sb (2 at 2.67, 2 at 2.73 and 1 at 2.79 Å) and 4 Mn at 2.92 Å", "Sb1": "4 Mn (2 at 2.67 and 2 at 3.34 Å, the nearest two 107° apart) and 2 Sb at 3.09 Å", "Sb2": "7 Mn (2 at 2.73, 1 at 2.79 and 4 at 2.87 Å)"}, "lowest_mixture_of_other_formulas": [{"formula": "Mn27Sb26", "space_group": "P1", "share_of_atoms": 0.982, "formation_energy_eV_per_atom": -0.216, "structure_is_from": "the Materials Project"}, {"formula": "Sb", "share_of_atoms": 0.018}], "energy_above_that_mixture_meV_per_atom": 114}, "measured": ["Measured on MnSb (hexagonal, P63/mmc): density 6.9 g/cm³ (298 K).", "Measured on MnSb (P63/mmc): density 6.9 g/cm³.", "Measured on MnSb (hexagonal, P63/mmc): formation enthalpy -27.2 kJ/mol (298 K).", "Measured on MnSb (P63/mmc): saturation moment per atom 1.75 μB (0 K).", "Measured on MnSb (P63/mmc): saturation moment per atom 1.75 μB.", "Measured on MnSb (NiAs type, P63/mmc): saturation moment per atom 1.8 μB (slight Mn excess).", "Measured on MnSb (P63/mmc): volume 21.57 Å³/atom (diffraction).", "Measured on MnSb (P63/mmc): volume 21.26 Å³/atom (diffraction)."], "notes_on_the_results": {"notes": ["The formation energy is relative to antiferromagnetic δ-Mn (lower in r²SCAN than its usual form) and rhombohedral Sb.", "The crystal lies 137 meV per atom above another structure of this formula, in space group P6_3/mmc. That structure has a formation energy of −0.235 eV per atom and 21.6 Å³ per atom, and is listed with 8 atoms in its primitive cell. On its own mesh of k-points, that structure's gap is zero in r²SCAN (a full calculation may find another magnetic order, and a gap that differs by about 1 eV)."]}, "run_times": {"relaxation_and_ground_state": ["The learned potential PET-OMat, first guess at the structure, which DFT may not use (8 atoms): 6 s on 4 vCPUs (AMD EPYC).", "r²SCAN single point, 6 runs (8 atoms, spin-polarised): from 7 s (72 k-points) to 25 s (288 k-points, light settings) on 4 vCPUs, summing to 89 s.", "r²SCAN single point, 17 runs (spin-polarised): from 6 s (16 atoms, 140 k-points, light settings) to 30 s (16 atoms, 252 k-points) on 16 vCPUs, summing to 3.8 min.", "r²SCAN relaxation, 5 runs (spin-polarised): from 10 s (8 atoms, 224 k-points, 5 steps) to 37 s (8 atoms, 252 k-points, 10 steps) on 16 vCPUs (Intel Xeon), summing to 1.9 min.", "r²SCAN single point with band energies (16 atoms, 252 k-points, bands at 150 k-points, spin-polarised): 1.9 min on 16 vCPUs (Intel Xeon).", "r²SCAN single point with density of states (16 atoms, 72 k-points, 576-point k-mesh for the density of states, spin-polarised): 39 s on 16 vCPUs (Intel Xeon).", "r²SCAN+SOC single point with density of states (16 atoms, 72 k-points, 576-point k-mesh for the density of states): 3.3 min on 16 vCPUs (Intel Xeon).", "Together these used 3.2 vCPU-hours."]}}